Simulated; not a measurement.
{"formula": "NiRhCm2O6", "space_group": "P2_1/c", "property": "magnetic ground state among collinear orders", "method": {"name": "r²SCAN+U (U = 2.4 eV on Ni)", "program": "dft", "known_error": "On oxides and halides with a U in our tests, it told rightly whether a magnet has a net moment or is an antiferromagnet in 158 of 184, missed measured ordered moments by 0.3 μB on average, and gave an order to 10 of 11 that really have none."}, "notes": ["The moments are spins alone, and a site's is that within a sphere whose radius is about 0.4 of its atom's shortest bond. That holds only a third to three quarters of a 4d or 5d ion's spin.", "A label such as O3 counts that element's sites, in the structure's order.", "The values with spin–orbit coupling rest on a further run, with no atom moved and the spins started along c. All the others leave it out.", "The polarisation is averaged over about 0.1 eV.", "Nearly all the compounds of Cm from which the hull is built are copies of like elements' compounds, so a missing competing phase is likelier than usual.", "The magnetic orders were compared without spin–orbit coupling, which is strong on Rh, and can change which is lowest."], "caution": "Some of these results are doubtful; see the notes after them.", "structure": {"cell": {"a": 5.383, "b": 5.718, "c": 9.372, "beta": 124.95}, "sites": [["Ni", "2a", 0, 0, 0], ["Rh", "2d", 0.5, 0, 0.5], ["Cm", "4e", 0.2294, 0.0709, 0.7492], ["O", "4e", 0.1407, 0.1947, 0.4478], ["O", "4e", 0.2599, 0.7016, 0.4463], ["O", "4e", 0.3585, 0.0318, 0.252]], "relaxed_in": "r²SCAN+U (U = 2.4 eV on Ni)", "starting_structure": "a guess, made by putting other elements into another crystal's structure, with its cell estimated from like compounds, by learned potentials and a fit to DFT's volumes"}, "values": {"magnetic_order": "ferrimagnetic", "kind_of_order_is_decided_in_this_method": false, "net_moment_μB_per_formula_unit": 15.0, "magnetisation_T": 1.48, "site_moments_μB": {"Ni": 1.65, "Rh": -0.3, "Cm": 6.3, "O3": -0.03}, "spin_polarisation_at_fermi_level_percent": 100, "whole_band_gap_of_the_insulating_spin_eV": 2.27, "with_spin_orbit": {"sizes_of_spin_moments_μB": {"Ni": 1.65, "Rh": 0.25, "Cm": 6.08}, "net_spin_moment_μB_per_formula_unit": 14.67}, "without_it_on_the_same_k_points": {"sizes_of_spin_moments_μB": {"Ni": 1.65, "Rh": 0.3, "Cm": 6.3}, "net_spin_moment_μB_per_formula_unit": 15.0}, "list_of_orders": [{"order": "parallel spins on Ni and Cm with Rh opposed", "energy_meV_per_magnetic_atom": 0}, {"order": "spins opposed in half of the Cm–Ni pairs at 3.11 Å, half at 3.25 Å and none of the Cm–Cm pairs at 5.12 Å", "energy_meV_per_magnetic_atom": 2.6}, {"order": "Cm opposed to Ni (spins opposed in all of the Cm–Ni pairs at 3.11 Å, all at 3.25 Å and none of the Cm–Cm pairs at 5.12 Å)", "energy_meV_per_magnetic_atom": 3.4}, {"order": "spins opposed in all of the Cm–Ni pairs at 3.11 Å, none at 3.25 Å and all of the Cm–Cm pairs at 5.12 Å", "energy_meV_per_magnetic_atom": 18.7}]}, "ground_state": {"method": "r²SCAN+U", "program": "dft", "energy_above_hull_meV_per_atom": 0}, "notes_on_the_results": {"notes": ["By their coarse meshes of k-points, the list's energies can be several meV off.", "The magnetic order is undecided, since the lowest states are too close to rank with confidence. One of them has a net moment of 11.0 μB per formula unit, and the values are for another. The pairs that O bridges at over 140° are Ni–O–Rh at 3.84 Å (145°) and 3.93 Å (146°), all opposed; and Cm–O–Cm at 5.12 Å (156°), all parallel.", "This is the lowest state found from 51 collinear starts. The list's distances and energies, per Ni or Cm atom, are from rougher runs with fewer k-points, on the structure relaxed from parallel spins. With the two compared states relaxed and with the full k-points, the best other state whose large spins aren't parallel, with Cm opposed to Ni, lies 1.2 meV per Ni or Cm atom higher. The list leaves out further states, from +10.8 up.", "The electrons with a U may settle in several states, and this is the lowest that a search found in this cell.", "It is a half-metal, with its gap in the minority spin.", "The crystal comes out as a metal with its U, which suits insulators: a U favours moments, and an order of charges or orbitals that would open a gap can be missed."]}}